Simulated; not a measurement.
{"formula": "GaAlSb2", "space_group": "P-4m2", "property": "a dopant's or impurity's charge states, levels and formation energy", "of": {"defect": "Y on Al's site"}, "series": ["Guests on Al's site in GaAlSb2 (P-4m2)", "Y on Al's site in different crystals"], "results": {"r²SCAN+rVV10": {"method": {"name": "r²SCAN+rVV10 supercell at one k-point, searched from several starting structures in PBEsol, corrected for its size, and set against HSE06's band edges, with the energies of the states that are stable or nearly so from a larger supercell of 96 atoms at four k-points", "program": "VASP 6.6.1 for the supercells and the alignment of the band edges, and our DFT code for the host's permittivities, gap in HSE06 and competing phases, with our own scripts for the search, the relaxations and the size correction", "known_error": "As it's run here, against 16 measured levels of s and p elements on a site (12 in Si or Ge), this method was 0.09 eV off on average, or 7% of the gap (34% at worst), where guessing mid-gap is 31% off. That passed our mark. It gave no value for 2 more. The tests of the method as it's run here weren't blind: the calculation, and our rules for which values count, were refined after results on those cases had been seen, though nothing was fitted to them. Formation energies were checked only for 8 interstitial 3d metals in Si, and were 0.43 eV (16%) from measured ones on average, and mostly too low.", "formation_energies": "They are VASP's, all lowered by 0.02 eV, which is our DFT code's difference from it on single points at a charge of 0, each with its own elements. That is because VASP's PAW files here are lighter."}, "values": {"host_band_gap_in_HSE06_eV": 1.09, "stable_charges": [0], "transition_levels": [], "formation_energy_with_fermi_level_at_valence_band_top_eV": {"+2": 3.02, "0": 2.28, "-1": 3.72, "-2": 5.33}, "formation_energy_with_fermi_level_in_mid_gap_eV": 2.28, "growth_for_these_energies": {"favours_the_defect": "most", "chemical_potentials_from_elements_at_0_K_eV": {"Y": -2.4, "Al": -0.06}, "in_equilibrium_with": ["solid AlSb from the Materials Project", "solid YSb from the Materials Project"]}}, "bader_charges": {"method": "Bader's partition of r²SCAN+rVV10's density in our DFT code, on VASP's structures and spins, in units of e. They are usually much smaller than formal charges.", "by_the_cell's_charge": {"0": {"guest": 1.7, "atom_that_it_replaces": 1.84, "nearest_neighbours": [{"element": "Sb", "count": 4, "mean_charge": -1.12, "in_the_perfect_crystal": -1.12}]}}}, "second_code": {"method": "Our DFT code repeated the stable states in r²SCAN+rVV10 as single points on VASP's structures and spins, with its own PAW files and its own energies of the elements. It then searched each for a lower electronic state, with the spin free and the atoms held. The structures, the band edges, any change in a larger supercell and any hydrogen-like estimate are taken from the first calculation, so those aren't checked.", "formation_energy_from_the_elements_in_mid_gap": {"VASP_eV": -0.04, "dft_eV": -0.06}, "search_by_charge": {"0": "It found no state more than 0.05 eV lower."}}}, "HSE06": {"method": {"name": "HSE06 supercell at one k-point, with the atoms relaxed from where r²SCAN+rVV10 left them after a search in PBEsol, and corrected for its size, with r²SCAN+rVV10's changes of energy in a larger supercell of 96 atoms at four k-points", "program": "Our DFT code, after the semilocal runs in VASP 6.6.1, with our own scripts for the search, the relaxations and the size correction", "known_error": "As it's run here, against 18 measured levels of s and p elements on a site (13 in Si or Ge), this method was 0.08 eV off on average, or 9% of the gap (36% at worst), and mostly too high, where guessing mid-gap is 32% off. That passed our mark. The tests of the method as it's run here weren't blind: the calculation, and our rules for which values count, were refined after results on those cases had been seen, though nothing was fitted to them."}, "values": {"host_band_gap_eV": 1.09, "stable_charges": [0], "transition_levels": []}}, "DD-RSH-CAM": {"method": {"name": "DD-RSH-CAM supercell at one k-point, with the atoms relaxed from where r²SCAN+rVV10 left them after a search in PBEsol, and corrected for its size, with r²SCAN+rVV10's changes of energy in a larger supercell of 96 atoms at four k-points", "program": "Our DFT code, after the semilocal runs in VASP 6.6.1, with our own scripts for the search, the relaxations and the size correction", "known_error": "As it's run here, against 16 measured levels of s and p elements on a site (13 in Si or Ge), this method was 0.10 eV off on average, or 10% of the gap (42% at worst), and mostly too high, where guessing mid-gap is 31% off. That passed our mark. It gave no value for 2 more. The tests of the method as it's run here weren't blind: the calculation, and our rules for which values count, were refined after results on those cases had been seen, though nothing was fitted to them."}, "values": {"host_band_gap_eV": 1.16, "stable_charges": [0], "transition_levels": []}}}, "agreement": "The functionals r²SCAN+rVV10, HSE06 and DD-RSH-CAM agree that this defect stays neutral, with no donor or acceptor level. These results aren't independent: the hybrids start from r²SCAN+rVV10's structures and spins, or from each other's, and try no other charge, and r²SCAN+rVV10 takes HSE06's band edges.", "formation_energy_from_the_elements_in_mid_gap": {"about": "The guest comes from its element at 0 K, and any atom that it replaces returns to its own, so no compound limits their chemical potentials. The Fermi level is in the middle of HSE06's gap, and each method has its own lowest charge there. The elements have r²SCAN's structures and magnetic orders in each method, but for weak moments and moves worth under 0.05 eV, and any change that r²SCAN found in a larger supercell is added in each. Unless it's noted otherwise, the r²SCAN and rev-vdW-DF2 values are VASP's, shifted by our DFT code's difference from it on single points in r²SCAN. The HSE06 value comes from the same code and supercells as its levels, with no dispersion forces. The rev-vdW-DF2 value comes from single points in VASP on r²SCAN's structures and spins, at each charge within 0.5 eV of the lowest in r²SCAN. HSE06's and rev-vdW-DF2's formation energies haven't been checked against measurements. HSE06's value rests on elemental Y, and a hybrid is poorly suited to a metal with partly filled d bands.", "r²SCAN+rVV10": {"program": "VASP, shifted towards our DFT code", "charge": 0, "energy_eV": -0.06}, "HSE06": {"program": "our DFT code", "charge": 0, "energy_eV": 0.03, "by_charge_with_fermi_level_at_valence_band_top_eV": {"0": 0.03}}, "rev-vdW-DF2": {"program": "VASP, shifted towards our DFT code", "charge": 0, "energy_eV": 0.28}, "agreement": {"on_the_sign": "too near zero to tell", "spread_eV": 0.34, "spread_as_percent_of_the_mean_size": 276}}, "explaining_quantities": {"about": "These are for the first supercell, and the charges that came out stable, except those whose energy is only an estimate. Each functional relaxes from the last one's structure, and stops once it's predicted to gain under 8 meV more (16 in r²SCAN, after its first step), so distances may be a few hundredths of an Å off its own minimum, or still the last one's. One k-point can split bonds that should be equal, by as much as 6% for a soft centre in a narrow gap, and so a splitting of that size doesn't show a real distortion. A guest's move off its site may be false too. Orbitals are Kohn–Sham ones at the supercell's one k-point, which misses the band edges, and count from that functional's own valence-band top with no correction for the cell's charge, so they aren't transition levels. The nearest atoms needn't all be bonded.", "host_band_edges_on_r²SCAN+rVV10's_structure_with_the_mean_potentials_aligned": {"r²SCAN+rVV10": {"valence_band_top_eV": 0.0, "conduction_band_bottom_eV": 0.73}, "HSE06": {"valence_band_top_eV": -0.23, "conduction_band_bottom_eV": 0.86}}, "host_static_permittivity_in_r²SCAN_principal_values": [13.6, 13.6, 13.6], "r²SCAN+rVV10": {"moments_and_shares": "within VASP's atomic spheres", "nearest_atoms_of_the_replaced_atom_Å": {"Sb": [2.66, 2.66, 2.66, 2.66]}, "by_charge": {"0": {"nearest_atoms_Å": {"Sb": [2.89, 2.92, 2.92, 2.93]}, "guest_off_its_site_Å": 0.08, "largest_move_of_a_host_atom_Å": 0.3, "the_cell's_moment_μB": 0, "highest_filled_orbital": {"eV": -0.21, "percent_on_the_guest": 7}, "lowest_empty_orbital": {"eV": 1.29, "percent_on_the_guest": 29}}}}, "HSE06": {"moments_and_shares": "Hirshfeld's and Voronoi's, in our DFT code", "nearest_atoms_of_the_replaced_atom_Å": {"Sb": [2.65, 2.65, 2.66, 2.66]}, "by_charge": {"0": {"nearest_atoms_Å": {"Sb": [2.91, 2.94, 2.94, 2.94]}, "guest_off_its_site_Å": 0.05, "largest_move_of_a_host_atom_Å": 0.33, "the_cell's_moment_μB": 0, "highest_filled_orbital": {"eV": -0.24, "percent_on_the_guest": 4}, "lowest_empty_orbital": {"eV": 1.68, "percent_on_the_guest": 14}}}}, "DD-RSH-CAM": {"moments_and_shares": "Hirshfeld's and Voronoi's, in our DFT code", "nearest_atoms_of_the_replaced_atom_Å": {"Sb": [2.65, 2.65, 2.65, 2.65]}, "by_charge": {"0": {"nearest_atoms_Å": {"Sb": [2.91, 2.94, 2.94, 2.94]}, "guest_off_its_site_Å": 0.05, "largest_move_of_a_host_atom_Å": 0.33, "the_cell's_moment_μB": 0, "highest_filled_orbital": {"eV": -0.23, "percent_on_the_guest": 4}, "lowest_empty_orbital": {"eV": 1.68, "percent_on_the_guest": 14}}}}}, "structure": {"host": {"relaxed_in": "r²SCAN+rVV10", "relaxed_by": "our DFT code", "cell": {"a": 4.338, "c": 6.129}, "sites": [["Ga", "1a", 0, 0, 0], ["Al", "1c", 0.5, 0.5, 0.5], ["Sb", "2g", 0, 0.5, 0.2487]], "starting_structure": "an ordered model of a disordered alloy, made by putting other elements into a structure from the Materials Project or the Crystallography Open Database and relaxing it with the learned potential PET-OMat"}, "defect_in_r²SCAN+rVV10": {"supercell_vectors_Å": [[-4.338, -8.677, -6.129], [4.338, -8.677, 6.129], [-8.677, 4.338, 6.129]], "the_16_nearest_atoms_from_the_guest_by_charge_Å": {"0": [["Sb", -0.05, -2.34, 1.7], ["Sb", 2.34, 0.11, -1.74], ["Sb", -2.35, 0.02, -1.73], ["Sb", -0.02, 2.39, 1.69], ["Al", 0.0, -4.32, -0.02], ["Al", 4.33, 0.11, -0.01], ["Ga", 2.16, -2.16, 3.09], ["Al", -0.04, 4.37, -0.03], ["Ga", 2.18, -2.11, -3.15], ["Al", -4.39, 0.04, -0.07], ["Ga", -2.26, -2.16, 3.12], ["Ga", 2.18, 2.28, 3.11], ["Ga", -2.24, -2.17, -3.15], ["Ga", -2.25, 2.26, 3.1], ["Ga", -2.25, 2.23, -3.15], ["Ga", 2.19, 2.31, -3.16]]}}}, "notes": {"on all the methods": ["Charges from +2 to −4 were calculated, in a supercell of 48 atoms whose images lie 11.5 Å apart. There, at one mean-value k-point, away from Γ, VASP relaxed 65 defect structures with PBEsol, and then, with r²SCAN+rVV10, the best at each charge that the defect held. A relaxation stops, often at its first step in the second functional, once it is predicted to gain under 4 meV more in the first or 8 meV in the second (16 after its first step), and that gain is counted. One that runs out of steps may have up to 50 meV left. The size correction (after Kumagai and Oba) uses a static permittivity of 13.6. Of the structures in PBEsol, 24 began from random distortions, at charges of 0 and −1. Where PBEsol left other forms near the best there, the lowest few were relaxed in r²SCAN+rVV10 too. Last, five in PBEsol began from the best structure of a nearby charge. That stage found no clearly lower state that is counted. Since the first supercell's size can decide between close structures, two more of them, at a charge of 0, were relaxed in r²SCAN+rVV10 in a larger one too. For the charge 0 such a structure lies 0.11 eV (10% of HSE06's gap) below the earlier choice there, and 0.07 eV below it in the first supercell. It takes that one's place in both cells. A structure that was replaced didn't go on to the hybrids, in which it could be the lower.", "An electron that might trap itself beside it wasn't sought.", "Only the nearest neighbours are listed, so longer bonds may be left out.", "Every value leaves out spin–orbit coupling, which in r²SCAN+rVV10 narrows the host's gap by 0.21 eV (28%).", "The host was relaxed with its symmetry kept. On a coarser k-mesh that both codes took, VASP's gap with the supercell's PAW files differs from our DFT code's in HSE06 by +0.032 eV (+2.9%), and in DD-RSH-CAM by +0.132 eV (+11.2%). The conduction-band bottom is set by our DFT code's gap, so depths below it from VASP's cells would change by as much against VASP's own.", "DD-RSH-CAM's share of exact exchange comes from the electronic permittivity in r²SCAN, and wasn't made self-consistent. Fitted to the screening in the random-phase approximation on r²SCAN's bands, its inverse range is 1.15 Å⁻¹.", "The search can still miss a lower structure. In 91 settled defects of a random sample, twelve further random starting structures at each charge that they held lowered the least energy at some Fermi level by over 0.1 eV in 11, in r²SCAN's first supercell. The median of those falls was 0.4 eV (17% of the gap), and the largest 1.9 eV. Counting unstable charges too, 27 of 424 states fell by over 0.1 eV. This record's values include no such further random structures.", "To scale any error here, 0.1 eV is 9.1% of this crystal's gap in HSE06. The tests and other runs of ours that the methods' notes cite mostly used earlier builds of the programs."], "on r²SCAN+rVV10": ["Aligned by the mean electrostatic potential, HSE06's valence-band top lies 0.23 eV below r²SCAN+rVV10's, and its conduction-band bottom 0.13 eV above r²SCAN+rVV10's, whose gap is 0.73 eV with the supercell's settings. Unless it is said below, a deep level stays put while those edges move, so its depth changes by that edge's shift.", "With r²SCAN+rVV10, VASP also relaxed the states that are stable or nearly so in a larger supercell, of 96 atoms whose images lie 15.0 Å apart, and corrected them likewise. That changed their energies by +0.05 eV at 0. In that cell they and the perfect crystal were last relaxed with four k-points in place of one, which by itself changed their energies by up to 0.02 eV. The results include those changes, while the structures are the first cell's. Any other charge takes the change of the nearest one that was repeated, or of that one's earlier structure where the larger cell chose another. Counting from the valence-band top, and with the structures that the larger cell chose, the first cell alone gave no level in the gap.", "The defect is neutral at every Fermi level, with no level in the gap. No positive state was found to be stable in the gap (though the crossing (+2/0) lies only 0.37 eV inside the valence band). No negative state was found to be stable in the gap (though the crossing (0/−1) lies only 0.34 eV inside the conduction band).", "At a charge of 0, it has 4 Sb at 2.89 to 2.93 Å, where Al had 4 Sb at 2.66 Å.", "At a charge of +2 it or the atoms near it can rearrange, but the best such structure that was found misses being stable by 0.73 eV where it comes nearest: it has 4 Sb at 2.91 to 3.10 Å, where Al had 4 Sb at 2.66 Å, and lies 0.8 Å off the site.", "These energies put the crystal 4 meV per atom above its competing phases of other formulas, which is within the functional's error, so it is taken as level with them, which narrows the chemical potentials' range or fixes them.", "With the Fermi level at the valence-band top, the formation energy is 7.31 eV at a charge of −3 and 9.55 eV at −4. By these runs those charges are never stable, and in a larger cell the defect may not keep them.", "The chemical potentials rest on energies at 0 K in r²SCAN+rVV10, by our DFT code, of the elements, the host and any competing phases, each relaxed within its symmetry and searched for lower magnetic states in small cells. Those phases were picked from lists of known and predicted crystals by earlier calculations and learned potentials' estimates, so one may have been missed. Unmeasured cells that seem to be only the host with a little of the guest weren't counted.", "The formation energy depends only on the difference between the two chemical potentials, and other pairs may give the same."], "on HSE06": ["Our DFT code then relaxed the perfect cell and six of the defect's structures in HSE06, on the same lattice but without dispersion forces. The perfect cell's atoms moved by up to 0.01 Å, which gained 0.00 eV, and the defect's structures were given the same moves beforehand. The valence-band top and the gap of 1.09 eV are HSE06's by our DFT code for the crystal's own cell, whose atoms were relaxed likewise, but on a k-mesh and with its symmetry kept. That hardly changed the gap.", "At each structure's end our DFT code searched for a lower electronic state, with the net spin free. The atoms were held in that search, so it can miss a state that is lower only once they have moved. For the states that count it found none more than 0.03 eV lower.", "With r²SCAN+rVV10, VASP also relaxed the states that are stable or nearly so in a larger supercell, of 96 atoms whose images lie 15.0 Å apart, and corrected them likewise. That changed their energies by +0.05 eV at 0. In that cell they and the perfect crystal were last relaxed with four k-points in place of one, which by itself changed their energies by up to 0.02 eV. HSE06 wasn't run in that cell, and its energies at those charges are given the same changes. Any other charge takes the change of the nearest one that was repeated, or of that one's earlier structure where the larger cell chose another.", "The defect is neutral at every Fermi level, with no level found in the gap. No positive state was found to be stable in the gap (though the crossing (+2/0) lies only 0.32 eV inside the valence band). No negative state was found to be stable in the gap (though the crossing (0/−1) lies only 0.47 eV inside the conduction band).", "Counting from the valence-band top, the study from r²SCAN+rVV10's energies, in the same gap, has no level in the gap.", "At a charge of 0, it has 4 Sb at 2.91 to 2.94 Å, where Al had 4 Sb at 2.66 Å.", "At a charge of +2 it can rearrange, but the best such structure that was found misses being stable by 0.65 eV where it comes nearest: it has 4 Sb at 2.92 to 3.06 Å, where Al had 4 Sb at 2.66 Å, and lies 0.8 Å off the site.", "The defect's own relaxation in HSE06 gained 0.01 eV at +2, 0.02 eV at 0, 0.01 eV at −1, 0.02 eV at −2, 0.02 eV at −3 and 0.01 eV at −4."], "on DD-RSH-CAM": ["Our DFT code then relaxed the perfect cell and six of the defect's structures in DD-RSH-CAM, on the same lattice but without dispersion forces. The perfect cell's atoms moved by up to 0.02 Å, which gained 0.02 eV, and the defect's structures were given the same moves beforehand. The valence-band top and the gap of 1.16 eV are DD-RSH-CAM's by our DFT code for the crystal's own cell, whose atoms were relaxed likewise, but on a k-mesh and with its symmetry kept. That narrowed the gap by 0.01 eV. DD-RSH-CAM's share of exact exchange falls from 100% at short range to 8% at long range, which is the inverse of the crystal's electronic permittivity, and is half way between at 0.4 Å.", "At each structure's end our DFT code searched for a lower electronic state, with the net spin free. The atoms were held in that search, so it can miss a state that is lower only once they have moved. For the states that count it found none more than 0.03 eV lower.", "With r²SCAN+rVV10, VASP also relaxed the states that are stable or nearly so in a larger supercell, of 96 atoms whose images lie 15.0 Å apart, and corrected them likewise. That changed their energies by +0.05 eV at 0. In that cell they and the perfect crystal were last relaxed with four k-points in place of one, which by itself changed their energies by up to 0.02 eV. DD-RSH-CAM wasn't run in that cell, and its energies at those charges are given the same changes. Any other charge takes the change of the nearest one that was repeated, or of that one's earlier structure where the larger cell chose another.", "The defect is neutral at every Fermi level, with no level found in the gap. No positive state was found to be stable in the gap (though the crossing (+2/0) lies only 0.25 eV inside the valence band). No negative state was found to be stable in the gap (though the crossing (0/−1) lies only 0.25 eV inside the conduction band).", "Counting from the valence-band top, the study from r²SCAN+rVV10's energies, in HSE06's gap of 1.1 eV, has no level in the gap.", "At a charge of 0, it has 4 Sb at 2.91 to 2.94 Å, where Al had 4 Sb at 2.65 Å.", "At a charge of +2 it can rearrange, but the best such structure that was found misses being stable by 0.50 eV where it comes nearest: it has 4 Sb at 2.92 to 3.06 Å, where Al had 4 Sb at 2.65 Å, and lies 0.8 Å off the site.", "The defect's own relaxation in DD-RSH-CAM gained 0.01 eV at +2, 0.02 eV at 0, 0.01 eV at −1, 0.02 eV at −2, 0.02 eV at −3 and 0.02 eV at −4."]}, "run_times": ["HSE06 single point, with a search for lower states, in our DFT code (48 atoms): 128 s on 8 vCPUs (AMD EPYC).", "HSE06 relaxation, with a search for lower states, in our DFT code, 7 runs (48 atoms): 73 to 845 s each on 8 vCPUs (AMD EPYC, Intel Xeon).", "HSE06 band edges of the host in our DFT code (4 atoms): 7 s on 16 vCPUs (AMD EPYC).", "HSE06 relaxation of the host's own cell in our DFT code (4 atoms): 20 s on 8 vCPUs (Intel Xeon).", "HSE06 band edges of the host in our DFT code (4 atoms): 28 s on 8 vCPUs (Intel Xeon).", "DD-RSH-CAM single point, with a search for lower states, in our DFT code (48 atoms): 149 s on 8 vCPUs (AMD EPYC).", "DD-RSH-CAM relaxation, with a search for lower states, in our DFT code, 7 runs (48 atoms): 109 to 1,432 s each on 8 vCPUs (AMD EPYC, Intel Xeon).", "DD-RSH-CAM band edges of the host in our DFT code (4 atoms): 7 s on 16 vCPUs (AMD EPYC).", "DD-RSH-CAM relaxation of the host's own cell in our DFT code (4 atoms): 11 s on 8 vCPUs (AMD EPYC).", "DD-RSH-CAM band edges of the host in our DFT code (4 atoms): 43 s on 8 vCPUs (Intel Xeon).", "HSE06 single point of a reference in our DFT code, 2 runs (1 to 2 atoms): 11 to 20 s each on 8 vCPUs (AMD EPYC).", "r²SCAN+rVV10 single point, with a search for lower states, in our DFT code, 2 runs (48 atoms): 36 to 51 s each on 8 vCPUs (AMD EPYC).", "r²SCAN+rVV10 single point of a reference in our DFT code, 2 runs (1 to 2 atoms): 4 to 9 s each on 8 vCPUs (AMD EPYC)."]}